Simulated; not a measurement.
{"step": "Hf(NH3)CpCl2* → Hf(HCl)(NH2)CpCl*", "abbreviations": {"Cp": "cyclopentadienyl, C5H5"}, "face": "HfN(100)", "about": "Part of a network of reactions for the thermal atomic layer deposition of HfN on itself. The slab was cut from the crystal at rev-vdW-DF2's lattice (a = 4.529 Å), and is 6.9 Å thick, with its lowest 50% of atoms held and Hf and N outermost. In rev-vdW-DF2 it had the lowest surface energy of 6 endings with the film's own formula, of 6 low-index faces that aren't polar, each in its smallest cell. In rev-vdW-DF2's tests of this slab with Cl, CO and an adatom, a finer k-mesh than the energies' moved an energy of adsorption by up to 0.02 eV (1.1%), a wider cell (where the site was the same) by 0.01 eV (0.6%), and more held layers by 0.07 eV (3.0%), where the percentages are of those energies' mean size. Its low work function can bring the program's warning of density in the vacuum, but 7.5 Å more vacuum moved the energies of NH₃, NH₂ and Br by at most 0.001 eV (0.1% of their binding). Vibrations are taken on a rigid slab, so by the reduced mass the stretch of a bond to one of its N, other than H's, can be a quarter or more too low.", "method": "Plane-wave PAW DFT in our DFT code. rev-vdW-DF2 made the structures and vibrations, from starts that learned potentials proposed, and r²SCAN+rVV10, optB88-vdW and RPBE are single points on those structures. optB88-vdW is close kin to rev-vdW-DF2, so their agreement shows little, and RPBE has no dispersion, so it binds large fragments too weakly. A star marks what is adsorbed. Each fragment is alone in its cell on a clean face, where a film that grows is crowded and rough. Energies are electronic, with no zero-point energy unless they say so. The slab is Hf40N40, with its lowest 40 atoms held, in a cell of 1.03 nm² by 25 Å, with a dipole correction. Its k-mesh is 2×2 shifted for structures and 3×3 for energies, which are extrapolated from a Gaussian smearing of 0.2 eV. Each energy had a search for lower electronic states. rev-vdW-DF2's also tested for a magnet, and the other methods have spin only where it found one. Reactants and products are each at their lowest found, and apart, from runs that aren't among those timed here.", "search": "The learned potential PET-MAD began 36 scans and 80 guesses with the bonds half made, and refined the lowest.", "known_errors": ["Against 9 binding energies of H, O and small molecules on Ru, Rh and Ir, derived from measurements, the mean absolute error was 0.33 eV (29% of the mean size) in rev-vdW-DF2, 0.49 (43%) in r²SCAN+rVV10, 0.33 (29%) in optB88-vdW and 0.29 (25%) in RPBE. In rev-vdW-DF2, all of them were too strong. RPBE's error is mostly that of NH₃ and two alkanes, which it binds too weakly or not at all. In rev-vdW-DF2, 7 differences between them of over 0.2 eV (0.61 on average) were 25% off, and 100% had the right sign. So rev-vdW-DF2 missed our pass mark (0.2 eV and 25%, with differences under 50% off and 85% right in sign). Trends between faces are barely tested. No measured case had a halogen, a precursor or a large ligand, or was on Mo or a compound.", "In all 26 whole reactions that were checked against tabulated enthalpies (of metal halides, carbonyls and RuO₄), all four methods put the way from the gaseous precursor to the film too far uphill, by a mean 1.6 to 1.9 eV a molecule (47% to 57% of the mean size). Their spread doesn't show this error, and how it's shared among the steps is unknown.", "A random 162 steps were searched again on PET-MAD alone, about three times as hard and from another seed. In rev-vdW-DF2 its top was over 0.1 eV lower (about 14% of a typical barrier) in 24, and that much higher in 11. Only 10 of the lower ones were converged saddles that lead to the products, and those were at most 0.5 eV lower.", "As a test of the program alone, VASP made r²SCAN+rVV10 single points on the same structures for 1099 steps of smaller fragments without spin. Its barriers differed from our DFT code's by a mean 0.004 eV (0.6% of their mean size), and by at most 0.03."], "outcome": "Its barrier is unknown, which doesn't show that the step is slow. The search with the potential found no path from these reactants to these products.", "reaction_energy_eV": {"r²SCAN+rVV10": 1.1, "optB88-vdW": 1.34, "RPBE": 1.52, "signs": "agree"}, "run_times": ["a search for a fragment's poses with the learned potential PET-MAD (97 atoms): 503 s on 16 vCPUs (Intel Xeon).", "a search for a step's saddles with the learned potential PET-MAD (97 atoms): 3,881 s on 16 vCPUs (AMD EPYC)."]}